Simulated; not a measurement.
{"formula": "MoSi2", "space_group": "P6_222", "property": "a dopant's or impurity's charge states, levels and formation energy", "of": {"defect": "interstitial Co"}, "series": ["Guests between the atoms in MoSi2 (P6_222)", "Co between the atoms in different crystals"], "results": {"r²SCAN": {"method": {"name": "r²SCAN supercell at one k-point, searched from several starting structures in PBEsol, corrected for its size, and set against HSE06's band edges, with the energies of the states that are stable or nearly so from a larger supercell of 162 atoms at four k-points", "program": "VASP 6.6.1 for the supercells and the alignment of the band edges, and our DFT code for the host's permittivities, gap in HSE06 and competing phases, with our own scripts for the search, the relaxations and the size correction", "known_error": "As it's run here, against 10 measured levels of interstitials (all in Si or Ge), this method was 0.08 eV off on average, or 7% of the gap (18% at worst), where guessing mid-gap is 27% off. Any that it didn't find in the gap (2) count as at its edge. That passed our mark. For impurities of all sorts it missed our pass mark in Ge, since it lacked over a fifth of the levels and it often mistook the change from one guest to another: 29 levels were 24% of the gap off on average, and mostly too high. The tests of the method as it's run here weren't blind: the calculation, and our rules for which values count, were refined after results on those cases had been seen, though nothing was fitted to them. Formation energies were checked only for 8 interstitial 3d metals in Si, and were 0.43 eV (16%) from measured ones on average, and mostly too low.", "formation_energies": "They are VASP's, all lowered by 0.02 eV, which is our DFT code's difference from it on single points at a charge of −1, each with its own elements. That is because VASP's PAW files here are lighter."}, "values": {"host_band_gap_in_HSE06_eV": 0.54, "stable_charges": [0, -1], "transition_levels": [{"charges": "0/-1", "rests_on": "a hydrogen-like model with r²SCAN's band mass", "above_valence_band_eV": 0.0, "below_conduction_band_eV": 0.54, "kind": "shallow acceptor"}], "formation_energy_with_fermi_level_at_valence_band_top_eV": {"0": 2.79, "-1": 2.79}, "formation_energy_with_fermi_level_in_mid_gap_eV": 2.53, "growth_for_these_energies": {"favours_the_defect": "most", "chemical_potentials_from_elements_at_0_K_eV": {"Co": -0.5}, "in_equilibrium_with": ["solid Mo₅Si₃ from the Materials Project", "solid CoSi from the Materials Project"]}}, "bader_charges": {"method": "Bader's partition of r²SCAN's density in our DFT code, on VASP's structures and spins, in units of e. They are usually much smaller than formal charges.", "doubt": "For this defect, or for many in silicon, our DFT code warned of the partition, or left some electrons in basins without a nucleus. So all these charges may be far off.", "by_the_cell's_charge": {"−1": {"guest": -2.51, "nearest_neighbours": [{"element": "Si", "count": 4, "mean_charge": 0.5, "in_the_perfect_crystal": -0.09}]}}}, "second_code": {"method": "Our DFT code repeated the stable states in r²SCAN as single points on VASP's structures and spins, with its own PAW files and its own energies of the elements. It then searched each for a lower electronic state, with the spin free and the atoms held. The structures, the band edges, any change in a larger supercell and any hydrogen-like estimate are taken from the first calculation, so those aren't checked.", "formation_energy_from_the_elements_in_mid_gap": {"VASP_eV": 2.05, "dft_eV": 2.03, "difference_as_percent": -1.1}, "search_by_charge": {"−1": "It found no state more than 0.05 eV lower."}}}, "HSE06": {"method": {"name": "HSE06 supercell at one k-point, with the atoms relaxed from where r²SCAN left them after a search in PBEsol, and corrected for its size, with r²SCAN's changes of energy in a larger supercell of 162 atoms at four k-points", "program": "Our DFT code, after the semilocal runs in VASP 6.6.1, with our own scripts for the search, the relaxations and the size correction", "known_error": "As it's run here, against 9 measured levels of interstitials (all in Si or Ge), this method was 0.13 eV off on average, or 12% of the gap (28% at worst), where guessing mid-gap is 26% off. Any that it didn't find in the gap (2) count as at its edge. That missed our pass mark, since it lacked over a fifth of the levels. It gave no value for 1 more. For impurities of all sorts it missed our pass mark in Ge, since it lacked over a fifth of the levels and it often mistook the change from one guest to another: 30 levels were 24% of the gap off on average, and mostly too high. The tests of the method as it's run here weren't blind: the calculation, and our rules for which values count, were refined after results on those cases had been seen, though nothing was fitted to them."}, "values": {"host_band_gap_eV": 0.54, "stable_charges": [0, -1], "transition_levels": [{"charges": "0/-1", "rests_on": "a hydrogen-like model with r²SCAN's band mass", "above_valence_band_eV": 0.0, "below_conduction_band_eV": 0.54, "kind": "shallow acceptor"}]}}, "DD-RSH-CAM": {"method": {"name": "DD-RSH-CAM supercell at one k-point, with the atoms relaxed from where r²SCAN left them after a search in PBEsol, and corrected for its size, with r²SCAN's changes of energy in a larger supercell of 162 atoms at four k-points", "program": "Our DFT code, after the semilocal runs in VASP 6.6.1, with our own scripts for the search, the relaxations and the size correction", "known_error": "As it's run here, against 9 measured levels of interstitials (all in Si or Ge), this method was 0.23 eV off on average, or 20% of the gap (54% at worst), and mostly too high, where guessing mid-gap is 26% off. Any that it didn't find in the gap (2) count as at its edge. That missed our pass mark, since it lacked over a fifth of the levels. It gave no value for 1 more. For impurities of all sorts it missed our pass mark in Ge, since it lacked over a fifth of the levels and it often mistook the change from one guest to another: 30 levels were 23% of the gap off on average, and mostly too high. The tests of the method as it's run here weren't blind: the calculation, and our rules for which values count, were refined after results on those cases had been seen, though nothing was fitted to them."}, "values": {"host_band_gap_eV": 0.36, "stable_charges": [0, -1], "transition_levels": [{"charges": "0/-1", "rests_on": "a hydrogen-like model with r²SCAN's band mass", "above_valence_band_eV": 0.0, "below_conduction_band_eV": 0.36, "kind": "shallow acceptor"}]}}}, "agreement": "The functionals r²SCAN, HSE06 and DD-RSH-CAM agree that this defect can turn negative (an acceptor level), and that it is stable at a charge of 0 and −1. A level counts here however deep it is, and needn't dope the crystal. The one level that can be compared is (0/−1): r²SCAN, HSE06 and DD-RSH-CAM make it shallow by the same hydrogen-like model, and differ by under 1% of the gap. These results aren't independent: the hybrids start from r²SCAN's structures and spins, or from each other's, and try no other charge, and r²SCAN takes HSE06's band edges.", "formation_energy_from_the_elements_in_mid_gap": {"about": "The guest comes from its element at 0 K, and any atom that it replaces returns to its own, so no compound limits their chemical potentials. The Fermi level is in the middle of HSE06's gap, and each method has its own lowest charge there. The elements have r²SCAN's structures and magnetic orders in each method, but for weak moments and moves worth under 0.05 eV, and any change that r²SCAN found in a larger supercell is added in each. Unless it's noted otherwise, the r²SCAN and rev-vdW-DF2 values are VASP's, shifted by our DFT code's difference from it on single points in r²SCAN. The HSE06 value comes from the same code and supercells as its levels, with no dispersion forces. The rev-vdW-DF2 value comes from single points in VASP on r²SCAN's structures and spins, at each charge within 0.5 eV of the lowest in r²SCAN. HSE06's and rev-vdW-DF2's formation energies haven't been checked against measurements. HSE06's value rests on elemental Co, and a hybrid is poorly suited to a magnetic metal.", "r²SCAN": {"program": "VASP, shifted towards our DFT code", "charge": -1, "energy_eV": 2.03}, "HSE06": {"program": "our DFT code", "charge": -1, "energy_eV": 2.08, "by_charge_with_fermi_level_at_valence_band_top_eV": {"−1": 2.35}}, "rev-vdW-DF2": {"program": "VASP, shifted towards our DFT code", "charge": -1, "energy_eV": 1.89}, "agreement": {"on_the_sign": "they agree", "spread_eV": 0.19, "spread_as_percent_of_the_mean_size": 10}}, "explaining_quantities": {"about": "These are for the first supercell, and the charges that came out stable, except those whose energy is only an estimate. Each functional relaxes from the last one's structure, and stops once it's predicted to gain under 8 meV more (16 in r²SCAN, after its first step), so distances may be a few hundredths of an Å off its own minimum, or still the last one's. One k-point can split bonds that should be equal, by as much as 6% for a soft centre in a narrow gap, and so a splitting of that size doesn't show a real distortion. A guest's move off its site may be false too. Orbitals are Kohn–Sham ones at the supercell's one k-point, which misses the band edges, and count from that functional's own valence-band top with no correction for the cell's charge, so they aren't transition levels. The nearest atoms needn't all be bonded.", "host_band_edges_on_r²SCAN's_structure_with_the_mean_potentials_aligned": {"r²SCAN": {"valence_band_top_eV": 0.0, "conduction_band_bottom_eV": 0.16}, "HSE06": {"valence_band_top_eV": -0.21, "conduction_band_bottom_eV": 0.32}}, "host_static_permittivity_in_r²SCAN_principal_values": [47.0, 55.0, 55.0], "r²SCAN": {"moments_and_shares": "within VASP's atomic spheres", "by_charge": {"-1": {"no_atom_moved_in_this_functional": true, "nearest_atoms_Å": {"Si": [2.02, 2.02, 2.02, 2.02]}, "largest_move_of_a_host_atom_Å": 0.33, "the_cell's_moment_μB": 0, "highest_filled_orbital": {"eV": -0.32, "percent_on_the_guest": 1}, "lowest_empty_orbital": {"eV": 0.57, "percent_on_the_guest": 0}}}}, "HSE06": {"moments_and_shares": "Hirshfeld's and Voronoi's, in our DFT code", "by_charge": {"-1": {"nearest_atoms_Å": {"Si": [2.01, 2.01, 2.01, 2.01]}, "largest_move_of_a_host_atom_Å": 0.32, "the_cell's_moment_μB": 0, "highest_filled_orbital": {"eV": -0.36, "percent_on_the_guest": 1}, "lowest_empty_orbital": {"eV": 0.96, "percent_on_the_guest": 1}}}}, "DD-RSH-CAM": {"moments_and_shares": "Hirshfeld's and Voronoi's, in our DFT code", "by_charge": {"-1": {"nearest_atoms_Å": {"Si": [2.0, 2.0, 2.0, 2.01]}, "largest_move_of_a_host_atom_Å": 0.32, "the_cell's_moment_μB": 0, "highest_filled_orbital": {"eV": -0.35, "percent_on_the_guest": 1}, "lowest_empty_orbital": {"eV": 0.75, "percent_on_the_guest": 1}}}}}, "structure": {"host": {"relaxed_in": "r²SCAN", "relaxed_by": "our DFT code", "cell": {"a": 4.584, "c": 6.577}, "sites": [["Mo", "3c", 0.5, 0, 0], ["Si", "6i", 0.1639, 0.3278, 0]], "starting_structure": "a calculated one from the Materials Project"}, "defect_in_r²SCAN": {"supercell_vectors_Å": [[0.0, -7.94, -6.577], [0.0, -7.94, 6.577], [-9.168, 0.0, -6.577]], "the_16_nearest_atoms_from_the_guest_by_charge_Å": {"-1": [["Si", 0.12, 1.54, -1.31], ["Si", -1.4, 0.67, 1.3], ["Si", 1.39, -0.67, 1.3], ["Si", -0.12, -1.54, -1.31], ["Mo", -2.35, -0.06, -1.15], ["Mo", 1.21, 2.01, 1.15], ["Mo", 2.35, 0.06, -1.15], ["Mo", -1.22, -2.01, 1.15], ["Si", 1.11, 0.68, 3.32], ["Si", -1.12, -0.68, 3.32], ["Si", 1.14, 0.63, -3.33], ["Si", -1.15, -0.64, -3.33], ["Si", 1.13, -3.28, 1.08], ["Si", -1.14, 3.28, 1.08], ["Si", -2.3, 2.64, -1.09], ["Si", 2.3, -2.64, -1.09]]}}}, "notes": {"on all the methods": ["Charges from +3 to −1 were calculated, in a supercell of 72 atoms whose images lie 10.3 Å apart. There, at one mean-value k-point, away from Γ, VASP relaxed 38 defect structures with PBEsol, and then, with r²SCAN, the best at each charge that the defect held. A relaxation stops, often at its first step in the second functional, once it is predicted to gain under 4 meV more in the first or 8 meV in the second (16 after its first step), and that gain is counted. One that runs out of steps may have up to 50 meV left. The size correction (after Kumagai and Oba) uses a static permittivity of 47 to 55 by axis. That permittivity may not be converged. Of the structures in PBEsol, 12 began from random places, at a charge of −1. Where PBEsol left other forms near the best there, the lowest few were relaxed in r²SCAN too. Last, two in PBEsol began from the best structure of a nearby charge. That stage found no clearly lower state that is counted.", "Only its likeliest places and some random ones were calculated, so a lower one may have been missed.", "A guest that takes a host atom's site, and leaves that atom between the others, can count as this defect too, but the search often misses such forms. The values aren't compared with those of the two as separate defects, which may cost less.", "Only the nearest neighbours are listed, so longer bonds may be left out.", "Every value leaves out spin–orbit coupling, which in r²SCAN hardly changes the host's gap.", "The host was relaxed with its symmetry kept. On a coarser k-mesh that both codes took, VASP's gap with the supercell's PAW files differs from our DFT code's in HSE06 by +0.002 eV (+0.4%), and in DD-RSH-CAM by −0.005 eV (−1.4%).", "DD-RSH-CAM's share of exact exchange comes from the electronic permittivity in r²SCAN, and wasn't made self-consistent. Fitted to the screening in the random-phase approximation on r²SCAN's bands, its inverse range is 1.50 Å⁻¹.", "The search can still miss a lower structure. In 91 settled defects of a random sample, twelve further random starting structures at each charge that they held lowered the least energy at some Fermi level by over 0.1 eV in 11, in r²SCAN's first supercell. The median of those falls was 0.4 eV (17% of the gap), and the largest 1.9 eV. Counting unstable charges too, 27 of 424 states fell by over 0.1 eV. This record's values include no such further random structures.", "To scale any error here, 0.1 eV is 19% of this crystal's gap in HSE06. The tests and other runs of ours that the methods' notes cite mostly used earlier builds of the programs."], "on r²SCAN": ["Aligned by the mean electrostatic potential, HSE06's valence-band top lies 0.21 eV below r²SCAN's, and its conduction-band bottom 0.16 eV above r²SCAN's, whose gap is 0.16 eV with the supercell's settings. Unless it is said below, a deep level stays put while those edges move, so its depth changes by that edge's shift.", "With r²SCAN, VASP also relaxed the states that are stable or nearly so in a larger supercell, of 162 atoms whose images lie 13.2 Å apart, and corrected them likewise. That changed their energies by 0.00 eV at −1. In that cell they and the perfect crystal were last relaxed with four k-points in place of one, which by itself changed their energies by up to 0.02 eV. The results include those changes, while the structures are the first cell's. Any other charge takes the change of the nearest one that was repeated. Counting from the valence-band top, the first cell alone gave (0/−1) shallow, under 0.01 eV from the valence-band top by a hydrogen-like model.", "The level (0/−1) is shallow: no deeper state of its hole was found by a search that began in PBEsol, and a hydrogen-like model with a calculated band mass of 0.49 free-electron masses binds it by under 0.01 eV.", "At a charge of −1, it has 4 Si at 2.02 Å.", "From its element at 0 K, whatever else that would form, it costs 0.50 eV less.", "Where Co has a partly filled d or f shell, its levels are less sure, since r²SCAN misplaces such a shell.", "With the Fermi level at the valence-band top, the formation energy is 4.15 eV at a charge of +1. By these runs that charge is never stable, and in a larger cell the defect may not keep it.", "The chemical potentials rest on energies at 0 K in r²SCAN, by our DFT code, of the elements, the host and any competing phases, each relaxed within its symmetry and searched for lower magnetic states in small cells. Those phases were picked from lists of known and predicted crystals by earlier calculations and learned potentials' estimates, so one may have been missed. Unmeasured cells that seem to be only the host with a little of the guest weren't counted."], "on HSE06": ["Our DFT code then relaxed the perfect cell and four of the defect's structures in HSE06, on the same lattice. The perfect cell's atoms hardly moved. The valence-band top and the gap of 0.54 eV are HSE06's by our DFT code for the crystal's own cell, whose atoms were relaxed likewise, but on a k-mesh and with its symmetry kept. That hardly changed the gap.", "At each structure's end our DFT code searched for a lower electronic state, with the net spin free. The atoms were held in that search, so it can miss a state that is lower only once they have moved. For the states that count it found none more than 0.03 eV lower.", "With r²SCAN, VASP also relaxed the states that are stable or nearly so in a larger supercell, of 162 atoms whose images lie 13.2 Å apart, and corrected them likewise. That changed their energies by 0.00 eV at −1. In that cell they and the perfect crystal were last relaxed with four k-points in place of one, which by itself changed their energies by up to 0.02 eV. HSE06 wasn't run in that cell, and its energies at those charges are given the same changes. Any other charge takes the change of the nearest one that was repeated.", "As the Fermi level rises through the gap, the defect's charge goes from 0 to −1. (0/−1) is shallow: no deeper state of its hole was found, and a hydrogen-like model with a calculated band mass of 0.49 free-electron masses binds it by under 0.01 eV. No positive state was found to be stable in the gap.", "Counting from the valence-band top, the study from r²SCAN's energies, in the same gap, has (0/−1) shallow, under 0.01 eV from the valence-band top by a hydrogen-like model.", "At a charge of −1, it has 4 Si at 2.01 Å.", "The defect's own relaxation in HSE06 gained 0.02 eV at +1, 0.02 eV at 0 and 0.02 eV at −1.", "Where Co has a partly filled d or f shell, its levels are less sure, since its starting structures and spins come from semilocal functionals, and a hybrid too can misplace such a shell.", "These further numbers aren't settled. Another state at a charge of 0 isn't counted, since some of the charge is in a band. If it is counted, then by HSE06's own states, at +1, 0 and −1, (0/−1) lies 0.18 eV inside the valence band. The energy of so spread a hole depends on the cell. At its one k-point, the perfect crystal's highest filled level lies 0.36 eV below the valence-band top, and the hole gains up to 0.14 eV by exchange with itself.", "A shallow level's depth isn't the hybrid's own, since the model takes the mass and permittivity that the study in r²SCAN used."], "on DD-RSH-CAM": ["Our DFT code then relaxed the perfect cell and four of the defect's structures in DD-RSH-CAM, on the same lattice. The perfect cell's atoms hardly moved. The valence-band top and the gap of 0.36 eV are DD-RSH-CAM's by our DFT code for the crystal's own cell, whose atoms were relaxed likewise, but on a k-mesh and with its symmetry kept. That hardly changed the gap. DD-RSH-CAM's share of exact exchange falls from 100% at short range to 4% at long range, which is the inverse of the crystal's electronic permittivity, and is half way between at 0.3 Å. Where a band edge is made of d levels whose shell isn't full, DD-RSH-CAM's gap can be far too wide: by 1 to 3 eV in the monoxides from MnO to NiO (Liu et al., 2020, J. Phys.: Condens. Matter 32, 015502). In our tests it is 0.7 eV too wide in TiO₂, whose shell is empty, and in LiCoO₂, whose cobalt has no moment, it is 6.5 eV where HSE06 gives 4.2.", "At each structure's end our DFT code searched for a lower electronic state, with the net spin free. The atoms were held in that search, so it can miss a state that is lower only once they have moved. At a charge of +1 it found a state 0.24 eV lower, with a net moment of 0.0 μB, which isn't counted, since a carrier is in a band or a wide orbital there, which gains too much by exchange with itself in so small a cell.", "With r²SCAN, VASP also relaxed the states that are stable or nearly so in a larger supercell, of 162 atoms whose images lie 13.2 Å apart, and corrected them likewise. That changed their energies by 0.00 eV at −1. In that cell they and the perfect crystal were last relaxed with four k-points in place of one, which by itself changed their energies by up to 0.02 eV. DD-RSH-CAM wasn't run in that cell, and its energies at those charges are given the same changes. Any other charge takes the change of the nearest one that was repeated.", "As the Fermi level rises through the gap, the defect's charge goes from 0 to −1. (0/−1) is shallow: no deeper state of its hole was found, and a hydrogen-like model with a calculated band mass of 0.49 free-electron masses binds it by under 0.01 eV. No positive state was found to be stable in the gap.", "Counting from the valence-band top, the study from r²SCAN's energies, in HSE06's gap of 0.5 eV, has (0/−1) shallow, under 0.01 eV from the valence-band top by a hydrogen-like model.", "At a charge of −1, it has 4 Si at 2.00 Å.", "The defect's own relaxation in DD-RSH-CAM gained 0.02 eV at +1, 0.05 eV at 0 and 0.02 eV at −1.", "Where Co has a partly filled d or f shell, its levels are less sure, since its starting structures and spins come from semilocal functionals, and a hybrid too can misplace such a shell.", "These further numbers aren't settled. Another state at a charge of 0 isn't counted, since some of the charge is in a band. If it is counted, then by DD-RSH-CAM's own states, at +1, 0 and −1, (0/−1) lies 0.22 eV inside the valence band. The energy of so spread a hole depends on the cell. At its one k-point, the perfect crystal's highest filled level lies 0.36 eV below the valence-band top, and the hole gains up to 0.08 eV by exchange with itself.", "A shallow level's depth isn't the hybrid's own, since the model takes the mass and permittivity that the study in r²SCAN used."]}, "run_times": ["HSE06 single point, with a search for lower states, in our DFT code (72 atoms): 639 s on 8 vCPUs (Intel Xeon).", "HSE06 relaxation, with a search for lower states, in our DFT code, 5 runs (72 to 73 atoms): 223 to 1,799 s each on 8 vCPUs (Intel Xeon).", "HSE06 band edges of the host in our DFT code, 2 runs (9 atoms): 9 to 14 s each on 16 vCPUs (AMD EPYC, Intel Xeon).", "HSE06 relaxation of the host's own cell in our DFT code (9 atoms): 14 s on 8 vCPUs (AMD EPYC).", "DD-RSH-CAM single point, with a search for lower states, in our DFT code (72 atoms): 326 s on 8 vCPUs (AMD EPYC).", "DD-RSH-CAM relaxation, with a search for lower states, in our DFT code, 5 runs (72 to 73 atoms): 117 to 3,616 s each on 8 vCPUs (AMD EPYC, Intel Xeon).", "DD-RSH-CAM band edges of the host in our DFT code, 2 runs (9 atoms): 12 to 18 s each on 16 vCPUs (AMD EPYC, Intel Xeon).", "DD-RSH-CAM relaxation of the host's own cell in our DFT code (9 atoms): 30 s on 8 vCPUs (Intel Xeon).", "HSE06 single point of a reference in our DFT code (2 atoms): 239 s on 8 vCPUs (AMD EPYC).", "r²SCAN single point, with a search for lower states, in our DFT code, 2 runs (72 to 73 atoms): 38 to 44 s each on 8 vCPUs (AMD EPYC).", "r²SCAN single point of a reference in our DFT code (2 atoms): 28 s on 8 vCPUs (AMD EPYC)."]}